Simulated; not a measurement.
{"formula": "V2Ni6Cu", "space_group": "P4_2/mnm", "property": "plasma frequency and Fermi velocity", "method": {"name": "r²SCAN", "program": "The DFT code and BoltzTraP2 26.3.1", "known_error": "In our tests on 28 metals, its plasma frequencies missed the measured ones by 13% in the median and were mostly too high, most of all in the magnets Fe and FeSn, at 1.7 and 2.6 times the measured."}, "notes": ["BoltzTraP2 interpolated the bands from 120 irreducible k-points. The sums over the Fermi surface are at 300 K, without spin–orbit coupling. The plasma frequency is Drude's, unscreened. All electrons are taken to have one mean free path λ, which isn't calculated. Correlations that make electrons heavier are left out."], "structure": {"cell": {"a": 7.491, "c": 3.511}, "sites": [["V", "4f", 0.3225, 0.3225, 0], ["Ni", "4g", 0.3385, 0.6615, 0], ["Ni", "8i", 0.0051, 0.6684, 0], ["Cu", "2a", 0, 0, 0]], "relaxed_in": "r²SCAN", "starting_structure": "a calculated one from the Alexandria database"}, "values": {"plasma_frequency_eV": 2.46, "rms_fermi_velocity_1e5_m_per_s": 1.72, "resistivity_times_mean_free_path_1e-16_ohm_m2": 15.0, "lowest_plasma_frequency_eV": 2.35, "highest_plasma_frequency_eV": 2.67, "resistivity_times_mean_free_path_along_best_axis_1e-16_ohm_m2": 11.4, "resistivity_times_mean_free_path_along_worst_axis_1e-16_ohm_m2": 17.7}, "ground_state": {"method": "r²SCAN", "program": "dft", "energy_above_hull_meV_per_atom": 53, "magnetic_order": "none"}, "notes_on_the_results": {"notes": ["The plasma frequency is 2.35 eV in the ab plane and 2.67 along c, with a root mean square of 2.46. On their own k-mesh, these sums have 0.86 states per eV and atom at the Fermi level.", "The resistivity times λ is 17.7 × 10⁻¹⁶ Ω m² in the ab plane and 11.4 along c, with a harmonic mean of 15.0."]}, "run_times": {"this_property": ["r²SCAN single point with band energies, 3 runs (18 atoms, 216 k-points): from 22 s (bands at 54 k-points) to 83 s (bands at 320 k-points) on 16 vCPUs (Intel Xeon), summing to 2.1 min.", "BoltzTraP2, band interpolation and Boltzmann transport, 2 runs (18 atoms, 12 bands): 4 s (54 irreducible k-points) and 4 s (120 irreducible k-points) on 4 vCPUs (AMD EPYC).", "Together these used 35 vCPU-minutes."]}}